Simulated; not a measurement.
{"material": "Li(110) on C-ended WC(0001) (tungsten carbide structure)", "family": "metal films on conducting carbides and nitrides", "design": {"metal": "Li(110)", "substrate": "WC(0001):C"}, "interface": "Li(110) on C-ended WC(0001) (tungsten carbide structure)", "metal_structure": "bcc", "model": "A clean film on a clean face, at 0 K. It is strained to a common cell with at least six of its atoms to a layer, and never to a smaller one or a multiple of that, even where the two lattices match, so it usually meets the face at many different sites. The work of adhesion is the work to part them, or twice the metal's surface energy if that is less. The contact angle follows from it by the Young–Dupré equation.", "method": "r²SCAN+rVV10 with PAW at 450 eV, in the DFT code. The learned potential PET-MAD searched for the face's reconstruction and the film's placing, and DFT relaxed the lowest that it found, with the ceramic's lower half held and the film's outer layers rigid. There is no dipole correction. Each material's crystal and surface energy, and an insulator's band edges, were calculated once beforehand, and aren't among this design's timed runs.", "check_against_measurements": {"summary": "The work of adhesion was compared with published wetting, mostly read at second hand (Samsonov 1980, Xiao 1996, Nicholas 1998, Frage 2002, and others). Nearly all is of liquid drops, whose works were divided by 0.78, the median ratio of the liquids' measured tensions to the calculated surface energies. Only six pairs on these crystals were scored, too few for a verdict. Changes between Ag, Cu, Co and Ni on TiN were 0.89 J/m² off, against 1.68 for predicting none. The one change of substrate was 2.7 J/m² off, against a single doubtful angle for Co on ZrN, so the least change is supported only for a change of metal. On TiN and TiC, Ag, Cu, Co and Sn came out 0.5 to 1.2 J/m² too high. Pairs that reacted in the laboratory or were disputed were left out, though some are allowed here, such as Co on TiC. The angle was not scored, and the height is unchecked. Those six are all on the rock salt structure. Two that were found later, Cu on Mo₂C and Ag on Ti₂SnC, were missed by 0.1 and 0.2 J/m². The second was calculated to wet fully, so its value is just twice silver's surface energy. The other structures are unchecked, as are films of Sb, Bi and compounds.", "properties": {"work of adhesion": {"bar": "missed, with an error in a change of 1.30 J/m² where at most 0.45 was allowed, on 4 independent changes where 8 were needed", "least_change_taken_as_resolved": "1.5 J/m²"}}}, "caution": "Some of these results are doubtful; see the notes after them.", "work_of_adhesion_J_per_m2": 1.1, "work_to_part_J_per_m2": 4.04, "work_to_part_before_sides_relax_J_per_m2": 4.41, "work_to_part_by_PET_MAD_J_per_m2": 4.58, "given_back_as_sides_relax_J_per_m2": {"film": 0.2, "ceramic": 0.18}, "contact_angle_degrees": 0, "metal_surface_energy_J_per_m2": 0.55, "ceramic_surface_energy_mean_of_both_faces_J_per_m2": 5.39, "first_layer_above_highest_ceramic_atom_angstrom": 1.18, "first_layer_to_nearest_ceramic_atom": {"Li–W": {"least_angstrom": 2.59, "mean_angstrom": 2.83, "film_atoms": 10, "film_atoms_near_the_least": 10, "near_means_within_angstrom": 0.35}, "Li–C": {"least_angstrom": 2.01, "mean_angstrom": 2.05, "film_atoms": 10, "film_atoms_near_the_least": 10, "near_means_within_angstrom": 0.35}}, "in_the_top_angstrom_of_a_cell_of_the_bare_face": "1 C", "area_angstrom2": 87.8, "film_principal_strains": [0.0247, 0.004], "angle_as_laid_between_film_shortest_in_plane_bond_and_face_shortest_repeat_degrees": 4.7, "k_mesh": [5, 2, 1], "structure_relaxed_by_PET_MAD": {"cell_angstrom": [[-0.0, 5.035, 0.0], [-17.44, 0.0, 0.0], [0.0, 0.0, 26.553]], "elements": ["W", "W", "W", "W", "W", "W", "W", "W", "W", "W", "W", "W", "C", "C", "C", "C", "C", "C", "C", "C", "C", "C", "C", "C", "W", "W", "W", "W", "W", "W", "W", "W", "W", "W", "W", "W", "C", "C", "C", "C", "C", "C", "C", "C", "C", "C", "C", "C", "W", "W", "W", "W", "W", "W", "W", "W", "W", "W", "W", "W", "C", "C", "C", "C", "C", "C", "C", "C", "C", "C", "C", "C", "Li", "Li", "Li", "Li", "Li", "Li", "Li", "Li", "Li", "Li", "Li", "Li", "Li", "Li", "Li", "Li", "Li", "Li", "Li", "Li", "Li", "Li", "Li", "Li", "Li", "Li", "Li", "Li", "Li", "Li", "Li", "Li", "Li", "Li", "Li", "Li", "Li", "Li", "Li", "Li"], "positions_angstrom": [[-14.534, 5.034, 5.5], [-15.987, 2.517, 5.5], [-11.627, 5.034, 5.5], [-13.08, 2.517, 5.5], [-8.72, 5.034, 5.5], [-10.174, 2.517, 5.5], [-5.814, 5.034, 5.5], [-7.267, 2.517, 5.5], [-2.907, 5.034, 5.5], [-4.36, 2.517, 5.5], [-0.0, 5.034, 5.5], [-1.454, 2.517, 5.5], [-14.534, 1.678, 6.859], [-15.987, 4.195, 6.859], [-11.627, 1.678, 6.859], [-13.08, 4.195, 6.859], [-8.72, 1.678, 6.859], [-10.174, 4.195, 6.859], [-5.814, 1.678, 6.859], [-7.267, 4.195, 6.859], [-2.907, 1.678, 6.859], [-4.36, 4.195, 6.859], [-0.0, 1.678, 6.859], [-1.454, 4.195, 6.859], [-14.533, 0.0, 8.296], [-15.987, 2.517, 8.296], [-11.627, 0.0, 8.296], [-13.08, 2.517, 8.296], [-8.72, 0.0, 8.296], [-10.173, 2.517, 8.296], [-5.813, 0.0, 8.296], [-7.267, 2.517, 8.296], [-2.907, 0.0, 8.296], [-4.36, 2.517, 8.296], [0.0, 0.0, 8.296], [-1.453, 2.517, 8.296], [-14.531, 1.677, 9.661], [-15.982, 4.199, 9.652], [-11.627, 1.676, 9.669], [-13.079, 4.194, 9.665], [-8.718, 1.676, 9.67], [-10.173, 4.193, 9.671], [-5.81, 1.676, 9.669], [-7.264, 4.193, 9.671], [-2.905, 1.678, 9.661], [-4.358, 4.194, 9.665], [0.001, 1.688, 9.646], [-1.456, 4.199, 9.651], [-14.546, 5.041, 11.2], [-15.995, 2.528, 11.216], [-11.63, 5.032, 11.199], [-13.087, 2.516, 11.198], [-8.714, 5.031, 11.206], [-10.172, 2.514, 11.203], [-5.798, 5.031, 11.2], [-7.256, 2.514, 11.203], [-2.884, 5.042, 11.2], [-4.342, 2.517, 11.198], [0.006, 5.052, 11.167], [-1.433, 2.529, 11.214], [-14.563, 1.675, 12.378], [-16.025, 4.229, 12.382], [-11.635, 1.679, 12.388], [-13.098, 4.194, 12.382], [-8.71, 1.68, 12.395], [-10.175, 4.196, 12.395], [-5.786, 1.678, 12.388], [-7.246, 4.196, 12.394], [-2.859, 1.676, 12.377], [-4.322, 4.194, 12.383], [0.009, 1.684, 12.365], [-1.396, 4.23, 12.38], [-2.786, 3.362, 13.487], [-4.297, 5.869, 13.491], [-5.76, 3.358, 13.522], [-7.24, 5.883, 13.519], [-8.713, 3.367, 13.522], [-10.187, 5.882, 13.521], [-11.667, 3.357, 13.524], [-13.132, 5.865, 13.492], [-14.64, 3.36, 13.484], [0.005, 5.084, 13.704], [0.032, 3.294, 15.976], [-1.986, 5.993, 15.667], [-3.665, 3.527, 16.312], [-5.35, 6.102, 16.269], [-7.022, 3.628, 16.273], [-8.695, 6.162, 16.264], [-10.372, 3.638, 16.271], [-12.049, 6.122, 16.268], [-13.731, 3.547, 16.305], [-15.424, 5.999, 15.708], [-1.714, 3.814, 18.597], [-3.458, 6.332, 18.597], [-5.202, 3.814, 18.597], [-6.946, 6.332, 18.597], [-8.69, 3.814, 18.597], [-10.434, 6.332, 18.597], [-12.178, 3.814, 18.597], [-13.923, 6.332, 18.597], [-15.667, 3.814, 18.597], [0.03, 6.332, 18.597], [0.03, 3.814, 21.053], [-1.714, 6.332, 21.053], [-3.458, 3.814, 21.053], [-5.202, 6.332, 21.053], [-6.946, 3.814, 21.053], [-8.69, 6.332, 21.053], [-10.434, 3.814, 21.053], [-12.178, 6.332, 21.053], [-13.922, 3.814, 21.053], [-15.666, 6.332, 21.053]]}, "structure_relaxed_by_DFT": {"cell_angstrom": [[-0.0, 5.035, 0.0], [-17.44, 0.0, 0.0], [0.0, 0.0, 26.553]], "elements": ["W", "W", "W", "W", "W", "W", "W", "W", "W", "W", "W", "W", "C", "C", "C", "C", "C", "C", "C", "C", "C", "C", "C", "C", "W", "W", "W", "W", "W", "W", "W", "W", "W", "W", "W", "W", "C", "C", "C", "C", "C", "C", "C", "C", "C", "C", "C", "C", "W", "W", "W", "W", "W", "W", "W", "W", "W", "W", "W", "W", "C", "C", "C", "C", "C", "C", "C", "C", "C", "C", "C", "C", "Li", "Li", "Li", "Li", "Li", "Li", "Li", "Li", "Li", "Li", "Li", "Li", "Li", "Li", "Li", "Li", "Li", "Li", "Li", "Li", "Li", "Li", "Li", "Li", "Li", "Li", "Li", "Li", "Li", "Li", "Li", "Li", "Li", "Li", "Li", "Li", "Li", "Li", "Li", "Li"], "positions_angstrom": [[-14.534, 5.034, 5.5], [-15.987, 2.517, 5.5], [-11.627, 5.034, 5.5], [-13.08, 2.517, 5.5], [-8.72, 5.034, 5.5], [-10.174, 2.517, 5.5], [-5.814, 5.034, 5.5], [-7.267, 2.517, 5.5], [-2.907, 5.034, 5.5], [-4.36, 2.517, 5.5], [-0.0, 5.034, 5.5], [-1.454, 2.517, 5.5], [-14.534, 1.678, 6.859], [-15.987, 4.195, 6.859], [-11.627, 1.678, 6.859], [-13.08, 4.195, 6.859], [-8.72, 1.678, 6.859], [-10.174, 4.195, 6.859], [-5.814, 1.678, 6.859], [-7.267, 4.195, 6.859], [-2.907, 1.678, 6.859], [-4.36, 4.195, 6.859], [-0.0, 1.678, 6.859], [-1.454, 4.195, 6.859], [-14.533, 0.0, 8.296], [-15.987, 2.517, 8.296], [-11.627, 0.0, 8.296], [-13.08, 2.517, 8.296], [-8.72, 0.0, 8.296], [-10.173, 2.517, 8.296], [-5.813, 0.0, 8.296], [-7.267, 2.517, 8.296], [-2.907, 0.0, 8.296], [-4.36, 2.517, 8.296], [0.0, 0.0, 8.296], [-1.453, 2.517, 8.296], [-14.531, 1.678, 9.659], [-15.984, 4.195, 9.654], [-11.625, 1.677, 9.663], [-13.078, 4.192, 9.661], [-8.72, 1.678, 9.662], [-10.173, 4.194, 9.663], [-5.814, 1.677, 9.663], [-7.267, 4.194, 9.663], [-2.908, 1.678, 9.659], [-4.362, 4.192, 9.661], [0.0, 1.684, 9.653], [-1.456, 4.195, 9.654], [-14.533, 5.038, 11.176], [-15.989, 2.528, 11.184], [-11.625, 5.033, 11.176], [-13.076, 2.519, 11.176], [-8.719, 5.03, 11.178], [-10.172, 2.514, 11.177], [-5.814, 5.033, 11.176], [-7.267, 2.514, 11.177], [-2.906, 5.038, 11.176], [-4.362, 2.52, 11.176], [0.001, 5.041, 11.146], [-1.449, 2.529, 11.185], [-14.566, 1.677, 12.323], [-16.02, 4.235, 12.324], [-11.64, 1.679, 12.363], [-13.1, 4.198, 12.356], [-8.718, 1.677, 12.365], [-10.181, 4.196, 12.365], [-5.796, 1.679, 12.363], [-7.255, 4.196, 12.365], [-2.871, 1.678, 12.322], [-4.336, 4.199, 12.356], [0.001, 1.684, 12.292], [-1.417, 4.236, 12.325], [-2.788, 3.368, 13.515], [-4.289, 5.874, 13.517], [-5.767, 3.359, 13.532], [-7.246, 5.879, 13.531], [-8.717, 3.362, 13.53], [-10.189, 5.879, 13.531], [-11.668, 3.359, 13.533], [-13.146, 5.874, 13.517], [-14.649, 3.366, 13.514], [0.003, 5.088, 13.733], [0.017, 3.432, 16.12], [-1.92, 6.052, 15.954], [-3.659, 3.61, 16.264], [-5.345, 6.17, 16.219], [-7.024, 3.673, 16.205], [-8.702, 6.196, 16.203], [-10.379, 3.672, 16.204], [-12.06, 6.168, 16.217], [-13.747, 3.609, 16.259], [-15.492, 6.049, 15.951], [-1.72, 3.802, 18.597], [-3.464, 6.319, 18.597], [-5.208, 3.802, 18.597], [-6.952, 6.319, 18.597], [-8.696, 3.802, 18.597], [-10.44, 6.319, 18.597], [-12.184, 3.802, 18.597], [-13.928, 6.319, 18.597], [-15.672, 3.802, 18.597], [0.024, 6.319, 18.597], [0.024, 3.802, 21.054], [-1.72, 6.319, 21.054], [-3.464, 3.802, 21.054], [-5.208, 6.319, 21.054], [-6.952, 3.802, 21.054], [-8.696, 6.319, 21.054], [-10.44, 3.802, 21.054], [-12.184, 6.319, 21.054], [-13.928, 3.802, 21.054], [-15.672, 6.319, 21.054]]}, "work_of_adhesion_is_capped": "The calculated work to part is larger than the metal's own work of cohesion, so the work of adhesion is the latter. The work to part is the interface's, and a margin of under about 0.1 J/m² doesn't settle which would break first.", "notes_on_the_results": {"warnings": ["The first layer's atoms have moved sideways against one another by 0.7 Å in rms, so that layer has turned or rearranged under the rest of the film, and the results are for that structure. In PET-MAD this placing takes 4.58 J/m² to part, against a median of 4.50 for all 16."]}, "run_times": ["search of a film's placings with PET-MAD (112 atoms): 108 s on 16 vCPUs (AMD EPYC).", "r²SCAN+rVV10 relaxation of a slab, 5 runs (40 to 112 atoms): 58 to 515 s each on 16 vCPUs (AMD EPYC, Intel Xeon)."]}